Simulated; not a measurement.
{"formula": "CaZn3Si2", "space_group": "C2/m", "property": "Bader charges", "method": {"name": "r²SCAN, with Bader's analysis of the density", "program": "our DFT code", "known_error": "In our tests on over 100 crystals, our DFT code's and VASP's mean charges of an element differed by 0.01 e in the median, and by about 0.3 e at most, in perchlorates, where our DFT code's match a calculation with all the electrons."}, "notes": ["Sites are numbered by element in the order of the structure's list, and are given only where an element's atoms differ by 0.05 e or more.", "A Bader charge is not an oxidation state: in a salt it's usually smaller, and in an alloy it also counts how the atoms share the space.", "Our own script averages the atoms' charges, and gives any maximum of the density on a bond between two like atoms of a non-metal or metalloid to those atoms.", "Electrons between the atoms, as in an electride, count as an atom's unless the density has a maximum there."], "values": {"mean_charges_e": {"Ca": 1.39, "Zn": 0.05, "Si": -0.78}, "charges_of_unlike_sites_e": {"Zn1": 0.03, "Zn2": 0.11, "Zn3": 0.02, "Si1": -0.86, "Si2": -0.69}, "mean_basin_volumes_Å3": {"Ca": 14.0, "Zn": 15.9, "Si": 22.5}}, "structure": {"cell": {"a": 15.694, "b": 4.078, "c": 7.274, "beta": 113.46}, "sites": [["Ca", "4i", 0.1467, 0, 0.0705], ["Zn", "4i", 0.0431, 0, 0.385], ["Zn", "4i", 0.326, 0, 0.5692], ["Zn", "4i", 0.3823, 0, 0.2759], ["Si", "4i", 0.2002, 0, 0.6864], ["Si", "4i", 0.4895, 0, 0.8298]], "relaxed_in": "r²SCAN", "starting_structure": "a calculated one from the Alexandria database"}, "ground_state": {"method": "r²SCAN", "program": "our DFT code", "energy_above_hull_meV_per_atom": 99, "magnetic_order": "none"}, "run_times": {"this_property": ["Our DFT code, r²SCAN single point with Bader charges (12 atoms, 432 k-points): 19 s on 16 vCPUs (Intel Xeon)."]}}